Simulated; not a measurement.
{"formula": "Mn3Sn", "space_group": "P6_3/mmc", "property": "relaxed structure and ground state", "method": {"name": "BEEF-vdW", "program": "VASP 6.6.1", "in_general": "The crystal is relaxed with density functional theory in VASP, a plane-wave PAW code, using BEEF-vdW, a nonlocal van der Waals functional that was trained on molecules, solids and surfaces, with spin. DFT starts from a learned potential's guess (PET-MAD or PET-OMat) where that lies near the starting structure, and from the starting structure too where the guess goes far. A few collinear magnetic orders are tried wherever a moment survives, and the relaxation keeps the starting symmetry unless such an order lowers it. All this is at 0 K, for perfectly ordered crystals, without zero-point energy, spin–orbit coupling or a Hubbard U. VASP gives the energies, forces and stresses, and our own optimiser moves the atoms and the cell, with the stress corrected for the finite cutoff.", "caveats": ["Real crystals have a little extra Mn on the Sn sites. This is the ideal Mn₃Sn."]}, "caution": "Some of these results are doubtful; see the notes after them.", "values": {"volume_Å3_per_atom": 15.31, "density_g_per_cm3": 7.69, "formation_energy_eV_per_atom": 0.05, "band_gap_eV": 0.0, "magnetic_order": "ferrimagnetic", "net_spin_moment_μB_per_formula_unit": 2.39, "largest_atomic_spin_moment_μB": 3.29}, "structure": {"cell": {"a": 5.598, "c": 4.512}, "sites": [["Mn", "6h", 0.8432, 0.6864, 0.25], ["Sn", "2c", "1/3", "2/3", 0.25]], "relaxed_in": "BEEF-vdW", "starting_structure": "a measured one from the Crystallography Open Database", "before_relaxation": {"space_group": "P6_3/mmc", "cell": {"a": 5.67, "c": 4.53}, "sites": [["Mn", "6h", 0.833, 0.666, 0.25], ["Sn", "2c", "1/3", "2/3", 0.25]]}}, "measured": ["Measured at an unlisted temperature: a = 5.670 Å and c = 4.530 Å (Transactions of the Metallurgical Society of AIME 242, 1661, 1968; COD 1522909). The relaxed volume is 2.9% smaller. In the measured cell, the relaxed fractional coordinates put every atom within 0.10 Å of its measured place."], "notes_on_the_results": {"notes": ["Relaxed Mn₃Sn: space group P6_3/mmc, 8 atoms in the primitive cell, 15.31 Å³ per atom, 7.69 g/cm³", "Neighbours: Mn has 8 Mn (2 at 2.63, 4 at 2.72 and 2 at 2.96 Å) and 4 Sn (2 at 2.80 and 2 at 2.83 Å) [anticuboctahedron]. Sn has 12 Mn (6 at 2.80 and 6 at 2.83 Å) [anticuboctahedron]. The shortest Sn–Sn distance is 3.94 Å.", "DFT ends in this structure both from the starting structure and from a learned potential's guess.", "Formation energy: 0.050 eV per atom, from α-Mn (space group I-43m, taken as ferrimagnetic, unlike the real metal) and grey Sn (space group Fd-3m).", "Magnetism: ferrimagnetic, with a net moment of 2.39 μB per formula unit (μ₀M = 0.454 T). Spins are opposed in 2/3 of the Mn–Mn pairs at 2.63 Å and in 2/3 at 2.72 Å. The moments within atomic spheres, whose radii are about 0.4 of each atom's shortest bond and so grow with it, are Mn 2.83 and −3.29; Sn −0.04 μB.", "This is the lowest state found from 25 collinear starts. On one structure close to the final one, rougher runs with fewer k-points give the states these energies in meV per Mn, by the share of Mn–Mn pairs that are opposed: this order (2/3 at 2.63 Å, 2/3 at 2.72 Å and 2/3 at 2.96 Å), −85; none at 2.63 Å, half at 2.72 Å and none at 2.96 Å, −27; none at 2.63 Å, all at 2.72 Å and none at 2.96 Å, −16.9; parallel, 0. With each relaxed and with the full k-points, this state lies 75 meV per Mn below parallel spins. The list leaves out further states, from +12.2 up.", "By our own fit to the orders' energies, the couplings compete. So a non-collinear order, which this search leaves out, is likely to be lower.", "This order strains the crystal by up to 0.6% and shifts atoms by up to 0.08 Å, which is averaged out in the structure above.", "Band gap (BEEF-vdW): none, so it is a metal. The density of states at the Fermi level, averaged over about 0.1 eV, is 0.73 per eV per atom. Its spin polarisation is 29%, in favour of the minority spin."], "on_the_method": {"caveats": ["Its ground state is ferrimagnetic by opposed spins, unequal in size or number, on sites that are all alike in the starting structure."]}}, "run_times": {"this_calculation": ["VASP, BEEF-vdW single point, 37 runs (8 atoms): from 46 s (4×4×4 k-mesh, spin-polarised, light settings) to 51 min (360 k-points, spin-polarised) on 16 vCPUs, summing to 3.3 h.", "VASP, BEEF-vdW single point, 18 runs (16 atoms, spin-polarised): from 3.1 min (126 k-points, light settings) to 11 min (288 k-points) on 32 vCPUs, summing to 2.1 h.", "The learned potential PET-OMat, finite-difference Hessian to precondition DFT's relaxation, 13 runs: from 8 s to 11 s (both of those: 8 atoms) on 4 vCPUs, summing to 2.0 min.", "VASP, BEEF-vdW relaxation, 9 runs (8 atoms, spin-polarised): from 4.6 min (189 k-points, 3 steps) to 87 min (189 k-points, 6 steps) on 16 vCPUs (AMD EPYC), summing to 4.0 h.", "VASP, BEEF-vdW relaxation, 5 runs (16 atoms, spin-polarised): from 17 min (80 k-points, 6 steps) to 80 min (80 k-points, 14 steps) on 32 vCPUs, summing to 3.0 h.", "VASP, BEEF-vdW single point with band energies (8 atoms, 576 k-points, bands at 166 k-points, spin-polarised): 19 min on 16 vCPUs (AMD EPYC).", "Together these used 284 vCPU-hours."]}}